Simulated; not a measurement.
{"formula": "CoTi3Sn2(PO4)6", "space_group": "P1", "property": "dielectric response", "method": {"name": "r²SCAN+U (U = 2.3 eV on Co and 1.4 eV on Ti) finite displacements for the vibrations and the Born charges, by forces and Berry phases, and HSE06 perturbation theory for the electronic permittivity, at 0 K, in its magnetic order", "program": "dft", "known_error": "In our tests of this method on magnetic insulators in which HSE06 gave a value, most of them with a U, the electronic permittivity was typically 5% from the measured one (12 crystals, whose mean errors reached 10%), and the static one typically 7% (15, many measured at room temperature, whose mean errors reached 21%)."}, "notes": ["Perturbation theory here doesn't take r²SCAN with spin, so the electronic permittivity is HSE06's, on the same structure.", "The indices and the reflectance, at normal incidence, hold well below the gap and above the vibrations, and the polarisability is by Clausius and Mossotti's relation. A single permittivity is a mean over directions, and the single index and the reflectance follow from the mean electronic permittivity. The principal indices are listed lowest first, and the birefringence is their spread.", "Tensors have x along a and y in the plane of a and b, and a Born tensor is that of the atom at its site's listed position, with a row for each direction of the field. An element's sites are numbered in the structure's order.", "The listed frequencies are harmonic, at Γ and transverse, with each degenerate set given once. Stability away from Γ wasn't calculated.", "The static permittivity is for a cell that keeps its shape, so it leaves out any part from a piezoelectric strain.", "The values leave out spin–orbit coupling.", "The remaining notes are on the crystal's structure and ground state.", "In our tests on oxides, the gap in r²SCAN with a U missed measured ones by 0.5 eV on average, and was about as often too wide as too narrow.", "r²SCAN+U can choose the wrong magnetic order, or give one to a crystal that really has none.", "With a U, an order of the d orbitals can distort a crystal far more than it really does."], "caution": "The crystal's structure or ground state is in some doubt; see the notes after the results.", "values": {"static_permittivity": 12.4, "electronic_permittivity": 3.45, "ionic_permittivity": 8.98, "refractive_index": 1.86, "principal_refractive_indices": [1.846, 1.848, 1.879], "birefringence": 0.032, "reflectance_below_the_gap": 0.09, "electronic_polarisability_Å3_per_formula_unit": 50.4, "static_permittivity_tensor": [[12.4, 0, 0], [0, 12.3, 0], [0, 0, 12.5]], "electronic_permittivity_tensor": [[3.41, 0, 0], [0, 3.41, 0], [0, 0, 3.53]], "born_charges_e": [{"site": "Co", "mean": 2.42, "tensor": [[2.3, -0.18, 0.02], [0.16, 2.32, -0.01], [0.04, -0.01, 2.63]]}, {"site": "Ti1", "mean": 5.29, "tensor": [[5.24, 0.03, -0.02], [-0.05, 5.25, -0.01], [-0.01, 0, 5.37]]}, {"site": "Ti2", "mean": 6.12, "tensor": [[5.9, -0.67, 0], [0.69, 5.9, -0.01], [0, 0.03, 6.55]]}, {"site": "Ti3", "mean": 6.03, "tensor": [[5.86, -0.53, 0], [0.54, 5.87, 0], [0.01, 0, 6.35]]}, {"site": "Sn1", "mean": 3.16, "tensor": [[2.62, -0.09, -0.01], [0.12, 2.59, -0.01], [-0.02, 0, 4.27]]}, {"site": "Sn2", "mean": 2.71, "tensor": [[2.5, -0.04, 0.02], [0.05, 2.53, 0], [0.02, 0, 3.11]]}, {"site": "P1", "mean": 4.63, "tensor": [[4.81, 0.43, -1.08], [-0.37, 4.87, 0.66], [-0.75, -0.42, 4.21]]}, {"site": "P2", "mean": 4.4, "tensor": [[4.42, 0.35, -0.34], [-0.71, 4.7, 0.16], [0.27, -0.1, 4.1]]}, {"site": "P3", "mean": 4.4, "tensor": [[4.77, 0.49, 0.31], [-0.57, 4.34, 0.24], [-0.24, -0.2, 4.1]]}, {"site": "P4", "mean": 4.66, "tensor": [[4.9, 0.39, -0.04], [-0.37, 4.83, -1.23], [0.73, -0.47, 4.24]]}, {"site": "P5", "mean": 4.63, "tensor": [[4.84, 0.34, 1.15], [-0.43, 4.85, 0.63], [0.01, 0.86, 4.21]]}, {"site": "P6", "mean": 4.41, "tensor": [[4.48, 0.76, 0.04], [-0.32, 4.63, -0.37], [-0.06, 0.28, 4.11]]}, {"site": "O1", "mean": -2.0, "tensor": [[-3.35, 0.14, -0.43], [0.44, -1.01, 0.1], [-0.2, 0.08, -1.64]]}, {"site": "O2", "mean": -2.21, "tensor": [[-1.73, -0.76, -0.69], [-0.64, -2.19, -1.12], [-0.69, -1.4, -2.73]]}, {"site": "O3", "mean": -2.38, "tensor": [[-1.6, -1.02, 0.54], [-1.0, -3.46, 0.99], [0.64, 1.18, -2.08]]}, {"site": "O4", "mean": -2.19, "tensor": [[-1.46, 0.59, 0.72], [0.78, -2.43, -1.45], [0.74, -1.31, -2.69]]}, {"site": "O5", "mean": -2.28, "tensor": [[-3.37, -0.14, -2.0], [-0.04, -1.13, 0.06], [-1.36, 0, -2.33]]}, {"site": "O6", "mean": -2.2, "tensor": [[-2.78, -0.02, -1.62], [0.16, -1.11, 0.1], [-1.51, 0.01, -2.7]]}, {"site": "O7", "mean": -2.32, "tensor": [[-1.32, -0.85, -0.04], [-0.83, -3.33, -0.01], [0.05, 0.23, -2.31]]}, {"site": "O8", "mean": -1.8, "tensor": [[-1.61, -0.33, -0.09], [-0.25, -1.85, -0.5], [-0.1, -0.58, -1.93]]}, {"site": "O9", "mean": -2.28, "tensor": [[-1.77, 0.98, 0.96], [1.07, -2.75, -1.76], [0.68, -1.18, -2.32]]}, {"site": "O10", "mean": -2.43, "tensor": [[-4.09, 0.32, 1.4], [0.36, -1.17, -0.2], [1.59, -0.13, -2.05]]}, {"site": "O11", "mean": -2.21, "tensor": [[-1.47, 0.49, -0.62], [0.61, -2.43, 1.15], [-0.86, 1.3, -2.73]]}, {"site": "O12", "mean": -2.44, "tensor": [[-1.6, 1.08, -0.51], [1.11, -3.66, 1.3], [-0.66, 1.41, -2.05]]}, {"site": "O13", "mean": -2.22, "tensor": [[-2.67, 0.09, 1.31], [0.21, -1.24, -0.05], [1.57, 0.09, -2.73]]}, {"site": "O14", "mean": -2.29, "tensor": [[-1.61, -0.99, 1.05], [-0.89, -2.9, 1.73], [0.68, 1.21, -2.34]]}, {"site": "O15", "mean": -2.32, "tensor": [[-2.09, 1.28, 0.02], [1.31, -2.56, 0.04], [0.19, -0.16, -2.31]]}, {"site": "O16", "mean": -2.0, "tensor": [[-1.84, -1.27, 0.28], [-0.98, -2.53, 0.33], [0.14, 0.12, -1.64]]}, {"site": "O17", "mean": -2.32, "tensor": [[-3.56, -0.47, 0.03], [-0.45, -1.09, -0.04], [-0.22, -0.07, -2.3]]}, {"site": "O18", "mean": -2.44, "tensor": [[-2.2, -1.45, -0.88], [-1.44, -3.07, -1.12], [-0.91, -1.31, -2.04]]}, {"site": "O19", "mean": -2.39, "tensor": [[-3.87, -0.29, -1.15], [-0.29, -1.19, -0.03], [-1.36, -0.02, -2.09]]}, {"site": "O20", "mean": -2.39, "tensor": [[-2.11, 1.3, 0.59], [1.32, -2.95, -0.98], [0.7, -1.16, -2.1]]}, {"site": "O21", "mean": -2.2, "tensor": [[-1.59, -0.85, 0.9], [-0.67, -2.3, 1.36], [0.77, 1.32, -2.72]]}, {"site": "O22", "mean": -2.01, "tensor": [[-1.37, 0.71, 0.12], [1.0, -3.01, -0.43], [0.03, -0.18, -1.64]]}, {"site": "O23", "mean": -1.78, "tensor": [[-2.03, -0.03, 0.42], [0.08, -1.41, 0.12], [0.57, 0.2, -1.91]]}, {"site": "O24", "mean": -1.77, "tensor": [[-1.54, 0.22, -0.36], [0.27, -1.89, 0.36], [-0.44, 0.39, -1.89]]}], "infrared_active_frequencies_cm-1": [66, 66, 71, 72, 90, 97, 98, 114, 118, 133, 135, 137, 139, 143, 146, 147, 159, 168, 170, 173, 179, 189, 191, 199, 210, 211, 223, 226, 229, 238, 248, 250, 255, 260, 261, 276, 281, 284, 286, 289, 293, 307, 316, 317, 323, 345, 345, 354, 358, 358, 377, 378, 385, 400, 401, 426, 430, 432, 441, 443, 453, 454, 473, 531, 531, 544, 544, 550, 558, 561, 562, 572, 588, 590, 592, 625, 628, 628, 648, 648, 669, 875, 878, 927, 928, 961, 965, 968, 980, 984, 1008, 1030, 1041, 1043, 1053, 1054, 1055, 1065, 1076, 1079, 1124, 1128, 1137, 1201, 1241], "permittivity_that_each_adds": [0.18, 0.18, 0.25, 0.29, 0.04, 0.02, 0.03, 0.07, 0.05, 0.17, 0.06, 0.31, 0.02, 0.01, 0.0, 0.01, 0.07, 0.12, 0.13, 0.06, 0.0, 0.02, 0.03, 0.02, 0.14, 0.19, 0.09, 0.09, 0.02, 0.01, 0.21, 0.18, 0.16, 0.04, 0.04, 0.04, 0.15, 0.09, 0.15, 0.03, 0.02, 0.6, 0.05, 0.05, 0.5, 0.62, 0.63, 0.36, 0.35, 0.31, 0.02, 0.02, 0.19, 0.03, 0.03, 0.0, 0.02, 0.02, 0.02, 0.0, 0.0, 0.0, 0.0, 0.0, 0.0, 0.04, 0.04, 0.0, 0.0, 0.01, 0.01, 0.0, 0.01, 0.01, 0.01, 0.05, 0.0, 0.0, 0.0, 0.0, 0.0, 0.13, 0.13, 0.07, 0.07, 0.06, 0.02, 0.02, 0.12, 0.12, 0.05, 0.11, 0.0, 0.0, 0.05, 0.04, 0.0, 0.01, 0.01, 0.01, 0.02, 0.02, 0.04, 0.02, 0.01], "other_optical_frequencies_cm-1": [], "highest_polar_longitudinal_frequency_cm-1": 1259}, "structure": {"cell": {"a": 8.331, "b": 8.35, "c": 9.147, "alpha": 90.12, "beta": 117.02, "gamma": 119.92}, "sites": [["Co", "1a", 0, 0, 0], ["Ti", "1a", 0.3698, 0.1873, 0.5601], ["Ti", "1a", 0.3878, 0.6968, 0.0866], ["Ti", "1a", 0.9749, 0.4896, 0.4669], ["Sn", "1a", 0.6467, 0.3259, 0.9766], ["Sn", "1a", 0.7324, 0.87, 0.6053], ["P", "1a", 0.1746, 0.7998, 0.2734], ["P", "1a", 0.1873, 0.8794, 0.7771], ["P", "1a", 0.4623, 0.5872, 0.778], ["P", "1a", 0.4705, 0.381, 0.2724], ["P", "1a", 0.8912, 0.0955, 0.2726], ["P", "1a", 0.8964, 0.3138, 0.7783], ["O", "1a", 0.008, 0.868, 0.7981], ["O", "1a", 0.0713, 0.49, 0.9358], ["O", "1a", 0.0808, 0.6154, 0.325], ["O", "1a", 0.0813, 0.7326, 0.6107], ["O", "1a", 0.0841, 0.1131, 0.44], ["O", "1a", 0.2559, 0.5283, 0.6113], ["O", "1a", 0.3215, 0.0827, 0.7585], ["O", "1a", 0.3228, 0.1963, 0.1279], ["O", "1a", 0.3231, 0.975, 0.4404], ["O", "1a", 0.3304, 0.8066, 0.2239], ["O", "1a", 0.3451, 0.8608, 0.9344], ["O", "1a", 0.4175, 0.532, 0.2257], ["O", "1a", 0.4417, 0.5855, 0.9348], ["O", "1a", 0.4587, 0.35, 0.4376], ["O", "1a", 0.5119, 0.4337, 0.7585], ["O", "1a", 0.6518, 0.7867, 0.8002], ["O", "1a", 0.6733, 0.2439, 0.7587], ["O", "1a", 0.6916, 0.8917, 0.223], ["O", "1a", 0.7073, 0.47, 0.3258], ["O", "1a", 0.8536, 0.2423, 0.325], ["O", "1a", 0.8778, 0.3552, 0.6121], ["O", "1a", 0.9291, 0.1466, 0.7991], ["O", "1a", 0.9392, 0.1348, 0.1322], ["O", "1a", 0.994, 0.8068, 0.1322]], "relaxed_in": "r²SCAN+U (U = 2.3 eV on Co and 1.4 eV on Ti)", "starting_structure": "a calculated one from the Materials Project"}, "ground_state": {"method": "r²SCAN+U", "program": "dft", "energy_above_hull_meV_per_atom": 5, "magnetic_order": "ferromagnetic", "kind_of_order_is_decided_in_this_method": false}, "notes_on_the_results": {"notes": ["Of the 8.98 that the ions add to the mean permittivity, 0.63 comes from the vibration at 345 cm⁻¹ (kinetic energy 53% O and 44% Ti). The lowest vibration that adds 0.1 or more is at 66 cm⁻¹ (79% Sn and 13% O), and adds 0.18. The polar vibrations' mean frequency, weighted by what each adds and taken over inverse squares, is 168 cm⁻¹.", "The lowest optical vibration's kinetic energy is 79% Sn and 13% O, and the highest one's 66% O and 34% P.", "A comparison in PBEsol, with a U of 3.32 eV on Co, on the crystal relaxed again, gave no result. One of its runs stopped before its end. That relaxation, and any run in PBEsol with phonons or Berry phases, count in this record's times, but not in its values.", "The remaining notes are on the crystal's structure and ground state.", "The crystal's structure is within 0.1 Å of space group R3.", "The crystal's relaxation began in space group R3 with 36 atoms in the primitive cell, and didn't keep that symmetry.", "The magnetic order is undecided, since the lowest states are too close to rank with confidence. The spins lie 8.3 Å or more apart and hardly couple, so they would be paramagnetic at all but the lowest temperatures."]}, "run_times": {"this_property": ["r²SCAN+U finite-difference Γ-point phonons with their ground state (36 atoms, 48 k-points, spin-polarised): 5.0 h on 16 vCPUs (Intel Xeon).", "r²SCAN+U single point with Berry-phase polarisation, 217 runs (36 atoms, 4×4×4 k-mesh, spin-polarised): 35 s to 3.7 min each on 16 vCPUs, summing to 6.7 h.", "HSE06 single point (36 atoms, 12 k-points, spin-polarised): 15 min on 16 vCPUs (Intel Xeon).", "HSE06 DFPT permittivity and Born charges with their ground state (36 atoms, 12 k-points, further k-points of its own for the field's response, spin-polarised): 24 min on 32 vCPUs (Intel Xeon).", "PBEsol+U single point, 2 runs (36 atoms, 3×3×3 k-mesh, spin-polarised): 36 s each on 16 vCPUs (Intel Xeon).", "PBEsol+U search for the lowest filling of the orbitals (36 atoms, 8 k-points, spin-polarised, light settings): 11 min on 4 vCPUs (Intel Xeon).", "PBEsol+U relaxation, 2 runs (36 atoms, spin-polarised): 2.3 min (100 k-points, 2 steps) and 2.6 min (3×3×3 k-mesh, 10 steps) on 16 vCPUs (Intel Xeon).", "PBEsol+U single point with band energies, 2 runs (36 atoms, 100 k-points, spin-polarised): 69 s (bands at 91 k-points) and 84 s (bands at 121 k-points) on 16 vCPUs (AMD EPYC).", "PBEsol+U DFPT Γ-point phonons, permittivity and Born charges with their ground state, unfinished (36 atoms, 48 k-points, spin-polarised): 10 h on 16 vCPUs (Intel Xeon).", "Together these used 366 vCPU-hours."]}}